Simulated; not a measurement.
{"material": "amorphous SiO₂/largely crystalline HfO₂ with an oxide layer of 75% Sr and 25% Ta", "family": "dipole layers between amorphous silica and largely crystalline hafnia", "design": {"dopant": "Sr", "codopant": "Ta", "share": 25}, "added_cations_1e14_per_cm2": {"Sr": 5.44, "Ta": 1.81}, "method": "Learned potentials made this structure. NEP89 quenched the two films, and PET-MAD relaxed them, and then, with every mass set to 25 u, melted the middle of the stack at 5000 K, held it at 3200 K for 4.5 ps, cooled it to 1400 K in 9 ps and then to 100 K, and relaxed it. r²SCAN at 500 eV (PAW, Γ point, dipole correction) then relaxed it for up to 12 steps, towards 0.12 eV/Å. Atoms tagged 0 stayed where the potentials put them, and those tagged 2 moved as one body. The undoped stacks' and crystalline oxides' values were calculated beforehand in the DFT code, with the same PAW files. A threshold shift is the vacuum step of a blank, which is the same stack with a layer of HfO₂, less this stack's.", "check_against_measurements": "This method missed its check: for six elements, differences between mean shifts were 0.32 V off, where 0.25 was allowed and predicting no change gives 0.44. That supports a large change's direction, and not its size. The other quantities are unchecked. Measured with Sr alone, in other stacks: the most negative of five caps of unknown dose (Kirsch et al., Applied Physics Letters, 2008), whose shifts were 0.25 to 0.6 V in size (Sivasubramani et al., VLSI Symposium 2007).", "limits": "There is no silicon channel, gate metal or fixed charge, and the layer was put at the interface by hand. The potentials have no explicit long-range electrostatics. PET-MAD's energies favour large dipoles more than r²SCAN's do, so it probably exaggerates differences between layers. The slab's free faces can set its gap. The melt's height is fixed by an assumed volume for each oxide, which the added thickness mostly repeats.", "note": "This is one small glass. Its step scatters from glass to glass by 0.6 to 1.2 V, depending on the layer, so only the mean of many is a prediction. A state's shares are as the DFT code divides it among the atoms, and another division would give other shares.", "zero_of_the_shifts": "The blank only adds HfO₂ to HfO₂, which should shift nothing, yet its vacuum step lies 0.26 ± 0.05 V from that of the stack with no layer, for an unknown cause. So the zero of these shifts is unsure by about that much, and those from the blank were mostly more negative than the measured ones.", "threshold_shift_of_all_cells_V": {"mean": -0.908, "standard_error": 0.078, "cells": 128, "mean_from_the_stack_with_no_layer": -0.643}, "r2SCAN": {"vacuum_step_hafnia_less_silica_eV": 0.06, "slab_gap_eV": 4.088, "highest_filled_state_shares": {"O": 0.96, "Si": 0.0, "Hf": 0.04, "Ta": 0.0, "Sr": 0.0}, "lowest_empty_state_shares": {"O": 0.67, "Si": 0.25, "Hf": 0.02, "Ta": 0.0, "Sr": 0.06}, "threshold_shift_V": -1.7, "largest_force_left_eV_per_angstrom": 0.553, "dopants": {"Sr": {"effective_coordination_number": 5.28, "oxygen_bond_angstrom": 2.498, "share_of_its_oxygens_on_Si": 0.48, "share_of_its_oxygens_on_Hf": 0.48}, "Ta": {"effective_coordination_number": 4.73, "oxygen_bond_angstrom": 1.93, "share_of_its_oxygens_on_Si": 0.27, "share_of_its_oxygens_on_Hf": 0.45}}, "Si_O_Si_bridges": 43, "oxygens_on_one_Si": 10, "O_O_bonds": 0}, "HSE06_on_that_structure": {"vacuum_step_hafnia_less_silica_eV": -0.07, "slab_gap_eV": 5.142}, "structure_from_the_learned_potentials": {"cell_angstrom": [10.5, 10.5, 29.0], "elements": "O O Si O Si O Si O O O O Si O Si O O Si O O O O O O Si O O O O Si O O O Si Si Si O O Si O O Si O Si O O Si Si O O Si O Si Si O Si Si O O O O O O O O O O O Si O O Si Si O O Hf Hf O O O Hf Hf O O O O Hf Hf O Hf O Hf Hf O O O O O O O Hf Hf O O O O O O O O O Hf Hf O O O Hf Hf O O Hf O Hf O O O O Hf O Hf Hf O Hf Hf O O O O O Hf O Hf O O O Ta Sr O O O Ta O O Sr O Sr O Sr Sr O O O O Sr", "tags": "0000110011101101010100000011000010000101101100111010111101000110010010101112212211121221222121112122111121111221121212222122211122211222121212211111111111111111111", "positions_angstrom": [[2.664, 7.051, 7.359], [5.564, 3.476, 7.831], [6.219, 0.589, 6.86], [2.446, 10.055, 8.77], [4.591, 5.292, 13.091], [7.304, 10.184, 10.281], [6.163, 3.412, 6.33], [1.375, 8.033, 5.326], [6.884, 10.105, 13.0], [6.76, 6.77, 9.931], [9.602, 7.834, 12.155], [8.824, 4.387, 7.148], [5.273, 6.294, 11.955], [4.515, 2.574, 11.595], [7.292, 1.156, 7.973], [1.064, 6.3, 11.17], [5.41, 6.345, 5.837], [4.128, 7.106, 9.701], [6.736, 7.254, 5.527], [9.733, 0.037, 9.218], [0.376, 8.959, 7.578], [8.032, 5.595, 7.828], [9.531, 3.603, 8.388], [0.558, 3.048, 8.41], [3.46, 4.846, 8.409], [6.916, 9.828, 6.126], [2.958, 2.289, 11.695], [5.013, 3.704, 12.689], [0.179, 8.973, 5.979], [4.008, 6.889, 5.142], [3.392, 2.081, 8.431], [5.607, 4.732, 5.513], [1.408, 5.455, 12.543], [7.649, 8.38, 6.318], [3.836, 6.4, 8.286], [9.908, 4.815, 6.008], [5.872, 1.86, 5.864], [1.333, 2.528, 11.522], [5.21, 6.528, 7.435], [0.734, 8.715, 10.217], [9.094, 3.352, 15.457], [7.77, 8.082, 7.928], [5.394, 7.312, 10.709], [9.412, 6.86, 9.677], [9.162, 8.438, 5.68], [3.307, 0.58, 7.808], [8.014, 6.858, 8.893], [0.612, 1.316, 12.199], [0.997, 3.911, 12.309], [0.934, 4.253, 5.902], [2.99, 5.494, 12.879], [4.21, 3.451, 8.694], [8.21, 0.761, 9.389], [5.346, 1.168, 11.515], [0.697, 9.73, 8.956], [6.25, 10.256, 11.539], [0.987, 2.714, 5.28], [4.827, 3.412, 10.204], [1.383, 4.032, 7.431], [1.86, 5.415, 5.269], [4.829, 0.07, 7.556], [1.079, 2.873, 9.912], [8.346, 2.024, 10.317], [2.594, 0.757, 6.353], [7.766, 3.491, 6.348], [9.052, 1.955, 14.66], [0.278, 0.039, 5.473], [2.464, 6.873, 5.739], [5.372, 8.846, 11.264], [0.528, 1.597, 7.662], [10.445, 7.433, 10.836], [1.073, 1.298, 6.132], [3.005, 5.138, 18.09], [8.315, 5.419, 12.134], [6.718, 4.96, 19.709], [2.472, 8.658, 23.437], [1.001, 8.66, 22.043], [0.154, 3.533, 20.215], [8.972, 8.669, 21.836], [2.474, 1.656, 23.436], [6.237, 8.53, 19.147], [2.707, 0.396, 19.376], [2.688, 7.032, 19.638], [1.326, 10.409, 23.857], [7.839, 0.637, 18.54], [2.473, 5.154, 23.434], [10.389, 3.407, 22.321], [10.461, 1.708, 18.44], [7.726, 5.159, 23.421], [3.771, 6.906, 23.807], [5.136, 6.908, 22.331], [1.34, 1.771, 19.902], [3.77, 10.407, 23.812], [5.382, 3.38, 20.223], [8.291, 8.5, 18.838], [0.19, 6.782, 20.261], [8.972, 1.658, 21.839], [5.707, 7.556, 17.423], [1.004, 5.156, 22.038], [5.134, 10.408, 22.334], [1.648, 5.223, 19.767], [5.854, 6.875, 20.144], [3.945, 8.92, 18.668], [2.121, 10.234, 16.568], [3.718, 8.662, 21.851], [7.888, 3.245, 19.562], [8.251, 5.594, 18.508], [3.142, 2.221, 17.063], [5.597, 4.792, 18.091], [6.248, 8.659, 22.038], [5.137, 3.407, 22.33], [4.078, 3.419, 18.369], [2.64, 3.326, 19.799], [6.25, 1.656, 22.044], [0.619, 9.291, 14.445], [10.391, 6.908, 22.32], [2.123, 8.977, 19.898], [9.023, 6.911, 23.789], [6.58, 10.406, 23.856], [7.725, 8.659, 23.422], [8.976, 5.16, 21.836], [3.735, 7.016, 17.781], [1.326, 3.408, 23.858], [9.021, 10.411, 23.799], [3.722, 1.655, 21.85], [0.35, 10.402, 20.283], [9.609, 10.252, 18.553], [10.448, 3.446, 16.354], [7.728, 1.657, 23.427], [10.388, 10.411, 22.324], [3.77, 3.403, 23.806], [3.824, 0.298, 17.425], [6.586, 1.62, 19.752], [6.25, 5.159, 22.036], [6.581, 3.411, 23.852], [1.328, 6.905, 23.852], [10.079, 7.346, 16.544], [9.021, 3.41, 23.792], [9.744, 6.992, 18.47], [3.722, 5.154, 21.85], [9.533, 3.61, 18.283], [1.004, 1.659, 22.042], [6.582, 6.91, 23.85], [5.788, 10.28, 20.189], [9.04, 6.322, 13.501], [9.45, 10.318, 12.816], [8.016, 3.294, 16.737], [0.321, 5.201, 18.284], [5.357, 1.717, 18.204], [0.875, 8.738, 16.14], [7.802, 7.341, 14.442], [5.114, 5.783, 14.506], [7.406, 4.057, 10.502], [9.871, 10.136, 16.638], [1.051, 1.512, 15.365], [0.694, 8.697, 18.463], [5.625, 8.408, 14.437], [6.924, 5.62, 16.172], [5.182, 10.219, 16.137], [2.526, 7.624, 16.396], [8.736, 4.742, 14.706], [0.482, 6.054, 13.714], [7.262, 0.955, 16.152]]}, "structure_after_r2SCAN": {"cell_angstrom": [10.5, 10.5, 29.0], "elements": "O O Si O Si O Si O O O O Si O Si O O Si O O O O O O Si O O O O Si O O O Si Si Si O O Si O O Si O Si O O Si Si O O Si O Si Si O Si Si O O O O O O O O O O O Si O O Si Si O O Hf Hf O O O Hf Hf O O O O Hf Hf O Hf O Hf Hf O O O O O O O Hf Hf O O O O O O O O O Hf Hf O O O Hf Hf O O Hf O Hf O O O O Hf O Hf Hf O Hf Hf O O O O O Hf O Hf O O O Ta Sr O O O Ta O O Sr O Sr O Sr Sr O O O O Sr", "tags": "0000110011101101010100000011000010000101101100111010111101000110010010101112212211121221222121112122111121111221121212222122211122211222121212211111111111111111111", "positions_angstrom": [[2.664, 7.051, 7.359], [5.564, 3.476, 7.831], [6.219, 0.589, 6.86], [2.446, 10.055, 8.77], [4.533, 5.107, 12.923], [7.286, 10.097, 10.184], [6.163, 3.412, 6.33], [1.375, 8.033, 5.326], [6.926, 10.058, 12.911], [6.78, 6.731, 9.896], [9.632, 7.779, 11.991], [8.824, 4.387, 7.148], [5.341, 6.107, 11.875], [4.551, 2.46, 11.521], [7.292, 1.156, 7.973], [1.068, 6.156, 10.927], [5.41, 6.345, 5.837], [4.129, 7.08, 9.712], [6.736, 7.254, 5.527], [9.76, -0.017, 9.247], [0.376, 8.959, 7.578], [8.032, 5.595, 7.828], [9.531, 3.603, 8.388], [0.558, 3.048, 8.41], [3.46, 4.846, 8.409], [6.916, 9.828, 6.126], [2.999, 2.237, 11.63], [5.077, 3.532, 12.659], [0.179, 8.973, 5.979], [4.008, 6.889, 5.142], [3.392, 2.081, 8.431], [5.607, 4.732, 5.513], [1.41, 5.322, 12.297], [7.649, 8.38, 6.318], [3.836, 6.4, 8.286], [9.908, 4.815, 6.008], [5.872, 1.86, 5.864], [1.375, 2.428, 11.448], [5.21, 6.528, 7.435], [0.824, 8.668, 10.19], [9.082, 3.034, 14.772], [7.77, 8.082, 7.928], [5.427, 7.218, 10.693], [9.49, 6.902, 9.502], [9.162, 8.438, 5.68], [3.307, 0.58, 7.808], [8.035, 6.851, 8.875], [0.745, 1.147, 12.069], [0.936, 3.777, 12.224], [0.934, 4.253, 5.902], [3.012, 5.27, 12.453], [4.21, 3.451, 8.694], [8.232, 0.703, 9.359], [5.342, 1.049, 11.408], [0.735, 9.697, 8.959], [6.26, 10.161, 11.469], [0.987, 2.714, 5.28], [4.854, 3.377, 10.183], [1.383, 4.032, 7.431], [1.86, 5.415, 5.269], [4.829, 0.07, 7.556], [1.138, 2.832, 9.865], [8.389, 1.926, 10.325], [2.594, 0.757, 6.353], [7.766, 3.491, 6.348], [8.935, 1.702, 13.909], [0.278, 0.039, 5.473], [2.464, 6.873, 5.739], [5.404, 8.725, 11.29], [0.528, 1.597, 7.662], [10.498, 7.361, 10.706], [1.073, 1.298, 6.132], [2.849, 4.613, 17.269], [8.622, 5.376, 11.704], [6.703, 4.657, 18.979], [2.532, 8.293, 22.613], [1.062, 8.296, 21.22], [0.166, 3.111, 19.378], [9.033, 8.304, 21.012], [2.534, 1.291, 22.612], [6.235, 8.182, 18.33], [2.719, -0.258, 18.962], [2.795, 6.488, 18.868], [1.387, 10.044, 23.034], [7.805, 0.306, 17.697], [2.534, 4.789, 22.61], [10.45, 3.042, 21.497], [10.384, 1.322, 17.62], [7.787, 4.794, 22.597], [3.832, 6.542, 22.983], [5.196, 6.543, 21.507], [1.456, 1.342, 18.932], [3.83, 10.042, 22.988], [5.392, 3.038, 19.44], [8.287, 8.167, 18.021], [0.317, 6.552, 19.44], [9.033, 1.293, 21.015], [5.779, 7.191, 16.653], [1.065, 4.792, 21.214], [5.194, 10.043, 21.51], [1.591, 4.816, 18.984], [5.871, 6.543, 19.367], [3.96, 8.376, 17.936], [2.242, 9.773, 16.002], [3.779, 8.297, 21.027], [7.857, 2.924, 18.791], [8.162, 5.348, 17.805], [2.674, 1.633, 17.173], [5.405, 4.595, 17.43], [6.309, 8.294, 21.214], [5.198, 3.042, 21.507], [3.992, 3.062, 17.866], [2.645, 3.038, 19.332], [6.311, 1.291, 21.22], [0.897, 9.022, 13.791], [10.452, 6.543, 21.496], [2.033, 8.362, 19.173], [9.084, 6.546, 22.965], [6.641, 10.041, 23.032], [7.786, 8.294, 22.599], [9.037, 4.795, 21.012], [3.85, 6.429, 17.031], [1.386, 3.043, 23.034], [9.082, 10.046, 22.976], [3.783, 1.29, 21.026], [0.258, 10.065, 19.436], [9.574, 9.879, 17.73], [10.442, 3.074, 15.642], [7.788, 1.292, 22.603], [10.448, 10.046, 21.5], [3.831, 3.039, 22.983], [3.818, -0.221, 17.072], [6.597, 1.284, 18.916], [6.311, 4.794, 21.213], [6.642, 3.047, 23.028], [1.389, 6.54, 23.028], [10.031, 7.0, 15.712], [9.081, 3.045, 22.968], [9.734, 6.667, 17.654], [3.783, 4.789, 21.027], [9.532, 3.195, 17.562], [1.065, 1.294, 21.218], [6.643, 6.545, 23.027], [5.723, 9.959, 19.293], [9.108, 6.208, 13.215], [9.482, 10.248, 12.459], [7.99, 2.982, 16.036], [0.211, 4.861, 17.534], [5.279, 1.475, 17.422], [1.034, 8.297, 15.424], [7.65, 7.031, 13.982], [4.833, 5.572, 14.397], [7.396, 3.942, 10.476], [9.972, 9.774, 15.831], [1.056, 1.08, 14.931], [0.681, 8.292, 17.625], [5.482, 8.124, 14.13], [6.913, 5.258, 15.583], [5.168, 9.85, 15.736], [2.609, 7.151, 15.681], [8.762, 4.483, 14.129], [0.593, 6.01, 13.479], [7.081, 0.741, 15.345]]}, "run_times": ["melt and quench of 2 cells with the learned potential PET-MAD, 64 runs (163 atoms): 2,571 to 5,003 s each on 4 vCPUs (AMD EPYC, Intel Xeon).", "r²SCAN relaxation, 128 runs (163 atoms): 130 to 856 s each on 16 vCPUs (AMD EPYC, Intel Xeon).", "HSE06 single point, 4 runs (163 atoms): 419 to 709 s each on 16 vCPUs (AMD EPYC, Intel Xeon)."]}